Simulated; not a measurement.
{"formula": "C18H10Cd2N4O12", "space_group": "C2/m", "property": "electric field gradients and quadrupole couplings", "method": {"name": "r²SCAN+rVV10", "program": "dft", "known_error": "In our tests on 74 crystals, 83 quadrupole couplings of various elements lay typically 10% from the measured ones, and within 25% four times in five, though small ones can be far off."}, "notes": ["The gradients are for atoms at rest. Vzz is the tensor's principal value of largest size. A coupling is the size of eQVzz/h, for the isotope's tabulated quadrupole moment Q (Stone, IAEA, INDC(NDS)-0833, 2021). A site's number counts its element's sites in the structure's order.", "Our tests had no ²H, and no ¹⁴N in a molecule. Where water or a CH₃, NH₃ or NH₄ group turns, a measured coupling is an average, and can be far smaller.", "The remaining notes are on the crystal's structure and ground state.", "The gap in r²SCAN+rVV10 is typically 20 to 30% too narrow, by our tests."], "caution": "Some of these results are doubtful; see the notes after them.", "structure": {"cell": {"a": 11.062, "b": 7.627, "c": 11.834, "beta": 107.58}, "sites": [["Cd", "4i", 0.0698, 0, 0.2846], ["C", "4i", 0.0689, 0, 0.0059], ["C", "4i", 0.2255, 0, 0.9169], ["C", "4i", 0.2738, 0, 0.1253], ["C", "4i", 0.3167, 0, 0.0268], ["C", "4i", 0.3516, 0, 0.4902], ["C", "8j", 0.0844, 0.4045, 0.3081], ["C", "8j", 0.1171, 0.3471, 0.4315], ["O", "4i", 0.1182, 0, 0.6562], ["O", "4i", 0.3076, 0, 0.3803], ["O", "8j", 0.0593, 0.3022, 0.2222], ["O", "8j", 0.1167, 0.1898, 0.4596], ["N", "4i", 0.1017, 0, 0.9064], ["N", "4i", 0.1505, 0, 0.1152], ["H", "4i", 0.2493, 0, 0.8346], ["H", "4i", 0.3375, 0, 0.2149], ["H", "4i", 0.4171, 0, 0.0369], ["H", "8j", 0.1161, 0.0984, 0.6026]], "relaxed_in": "r²SCAN+rVV10", "starting_structure": "a measured one from the Crystallography Open Database"}, "values": {"sites": {"Cd": {"Vzz_1e21_V_per_m2": -4.69, "asymmetry": 0.91}, "C1": {"Vzz_1e21_V_per_m2": 2.4, "asymmetry": 0.53}, "C2": {"Vzz_1e21_V_per_m2": 4.28, "asymmetry": 0.71}, "C3": {"Vzz_1e21_V_per_m2": 4.25, "asymmetry": 0.68}, "C4": {"Vzz_1e21_V_per_m2": 3.4, "asymmetry": 0.03}, "C5": {"Vzz_1e21_V_per_m2": 3.62, "asymmetry": 0.41}, "C6": {"Vzz_1e21_V_per_m2": 3.75, "asymmetry": 0.48}, "C7": {"Vzz_1e21_V_per_m2": 3.85, "asymmetry": 0.52}, "O1": {"Vzz_1e21_V_per_m2": -13.0, "asymmetry": 0.78, "isotope": "17O", "quadrupole_coupling_size_MHz": 8.07, "highest_NQR_line_MHz": 2.21}, "O2": {"Vzz_1e21_V_per_m2": -15.6, "asymmetry": 0.21, "isotope": "17O", "quadrupole_coupling_size_MHz": 9.67, "highest_NQR_line_MHz": 2.88}, "O3": {"Vzz_1e21_V_per_m2": -12.9, "asymmetry": 0.23, "isotope": "17O", "quadrupole_coupling_size_MHz": 7.99, "highest_NQR_line_MHz": 2.37}, "O4": {"Vzz_1e21_V_per_m2": -12.0, "asymmetry": 0.38, "isotope": "17O", "quadrupole_coupling_size_MHz": 7.41, "highest_NQR_line_MHz": 2.16}, "N1": {"Vzz_1e21_V_per_m2": -8.46, "asymmetry": 0.24, "Vzz_axis": "at 60° to its shortest bond (to C)", "isotope": "14N", "quadrupole_coupling_size_MHz": 4.18, "highest_NQR_line_MHz": 3.39}, "N2": {"Vzz_1e21_V_per_m2": -8.14, "asymmetry": 0.23, "Vzz_axis": "at 57° to its shortest bond (to C)", "isotope": "14N", "quadrupole_coupling_size_MHz": 4.02, "highest_NQR_line_MHz": 3.25}, "H1": {"Vzz_1e21_V_per_m2": 2.72, "asymmetry": 0.03, "isotope": "2H", "quadrupole_coupling_size_MHz": 0.188, "highest_NQR_line_MHz": 0.142}, "H2": {"Vzz_1e21_V_per_m2": 2.75, "asymmetry": 0.05, "isotope": "2H", "quadrupole_coupling_size_MHz": 0.19, "highest_NQR_line_MHz": 0.145}, "H3": {"Vzz_1e21_V_per_m2": 2.9, "asymmetry": 0.05, "isotope": "2H", "quadrupole_coupling_size_MHz": 0.201, "highest_NQR_line_MHz": 0.153}, "H4": {"Vzz_1e21_V_per_m2": 3.58, "asymmetry": 0.11, "isotope": "2H", "quadrupole_coupling_size_MHz": 0.247, "highest_NQR_line_MHz": 0.192}}}, "ground_state": {"method": "r²SCAN+rVV10", "program": "dft", "energy_above_hull_meV_per_atom": 261, "magnetic_order": "none"}, "notes_on_the_results": {"notes": ["By Löwdin's projections, N1's p orbital along the axis of Vzz holds 1.60 electrons, and the two across it 1.16 each on average; N2's p orbital along the axis of Vzz holds 1.60 electrons, and the two across it 1.17 each on average. These counts move charge from anions to cations, so they compare only between sites with like neighbours, and to about 0.03 electron. In our tests such counts followed large changes of a gradient, but not always those of about 10%.", "Where the asymmetry is near 1, Vzz's sign and axis say little."]}, "run_times": {"this_property": ["r²SCAN+rVV10 single point with electric field gradients (46 atoms, 96 k-points): 22 s on 16 vCPUs (AMD EPYC).", "r²SCAN+rVV10 single point (46 atoms, 96 k-points): 30 s on 16 vCPUs (AMD EPYC).", "Together these used 14 vCPU-minutes."]}}